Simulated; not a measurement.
{"material": "amorphous SiO₂/largely crystalline HfO₂ with an oxide layer of 75% Sr and 25% Ge", "family": "dipole layers between amorphous silica and largely crystalline hafnia", "design": {"dopant": "Ge", "codopant": "Sr", "share": 75}, "added_cations_1e14_per_cm2": {"Ge": 1.81, "Sr": 5.44}, "method": "Learned potentials made this structure. NEP89 quenched the two films, and PET-MAD relaxed them, and then, with every mass set to 25 u, melted the middle of the stack at 5000 K, held it at 3200 K for 4.5 ps, cooled it to 1400 K in 9 ps and then to 100 K, and relaxed it. r²SCAN at 500 eV (PAW, Γ point, dipole correction) then relaxed it for up to 12 steps, towards 0.12 eV/Å. Atoms tagged 0 stayed where the potentials put them, and those tagged 2 moved as one body. The undoped stacks' and crystalline oxides' values were calculated beforehand in the DFT code, with the same PAW files. A threshold shift is the vacuum step of a blank, which is the same stack with a layer of HfO₂, less this stack's.", "check_against_measurements": "This method missed its check: for six elements, differences between mean shifts were 0.32 V off, where 0.25 was allowed and predicting no change gives 0.44. That supports a large change's direction, and not its size. The other quantities are unchecked. No measured shift was compared for Ge. Measured with Sr alone, in other stacks: the most negative of five caps of unknown dose (Kirsch et al., Applied Physics Letters, 2008), whose shifts were 0.25 to 0.6 V in size (Sivasubramani et al., VLSI Symposium 2007).", "limits": "There is no silicon channel, gate metal or fixed charge, and the layer was put at the interface by hand. The potentials have no explicit long-range electrostatics. PET-MAD's energies favour large dipoles more than r²SCAN's do, so it probably exaggerates differences between layers. The slab's free faces can set its gap. The melt's height is fixed by an assumed volume for each oxide, which the added thickness mostly repeats.", "note": "This is one small glass. Its step scatters from glass to glass by 0.6 to 1.2 V, depending on the layer, so only the mean of many is a prediction. A state's shares are as the DFT code divides it among the atoms, and another division would give other shares.", "zero_of_the_shifts": "The blank only adds HfO₂ to HfO₂, which should shift nothing, yet its vacuum step lies 0.26 ± 0.05 V from that of the stack with no layer, for an unknown cause. So the zero of these shifts is unsure by about that much, and those from the blank were mostly more negative than the measured ones.", "threshold_shift_of_all_cells_V": {"mean": -0.923, "standard_error": 0.083, "cells": 128, "mean_from_the_stack_with_no_layer": -0.659}, "r2SCAN": {"vacuum_step_hafnia_less_silica_eV": -1.143, "slab_gap_eV": 3.646, "highest_filled_state_shares": {"Si": 0.03, "O": 0.95, "Hf": 0.0, "Ge": 0.0, "Sr": 0.02}, "lowest_empty_state_shares": {"Si": 0.0, "O": 0.41, "Hf": 0.59, "Ge": 0.0, "Sr": 0.0}, "threshold_shift_V": -0.95, "largest_force_left_eV_per_angstrom": 0.092, "dopants": {"Ge": {"effective_coordination_number": 3.95, "oxygen_bond_angstrom": 1.758, "share_of_its_oxygens_on_Si": 0.12, "share_of_its_oxygens_on_Hf": 0.62}, "Sr": {"effective_coordination_number": 4.83, "oxygen_bond_angstrom": 2.536, "share_of_its_oxygens_on_Si": 0.6, "share_of_its_oxygens_on_Hf": 0.4}}, "Si_O_Si_bridges": 43, "oxygens_on_one_Si": 11, "O_O_bonds": 0}, "structure_from_the_learned_potentials": {"cell_angstrom": [10.5, 10.5, 29.0], "elements": "Si O Si Si Si O O O O Si O O Si O O O O O Si O O Si O O Si Si O Si O Si O O O O Si O O Si O Si O O O Si Si O Si Si Si O Si O O O Si O O O O O O O O Si O O O O O Si O O O Hf Hf Hf Hf Hf Hf O Hf O Hf O O O O O Hf Hf O O O O Hf O O O Hf O O O O O Hf O O O O Hf Hf Hf Hf O O O O O O O O Hf O Hf O O O Hf O O O O Hf O O O O Hf O Hf O O Hf O O Ge O O Sr O Sr O Ge Sr O Sr O Sr O Sr O O", "tags": "111101100011101111100011001001100010010001111001001111000110010000110111121221211111212122211222211112121211212212112211112112211122112222221222111111111111111111", "positions_angstrom": [[8.859, 8.333, 12.205], [9.505, 9.595, 12.934], [6.212, 7.556, 11.475], [2.247, 7.193, 9.465], [8.864, 7.868, 6.326], [10.124, 1.779, 11.766], [1.445, 5.957, 10.196], [5.533, 2.681, 6.663], [7.373, 4.471, 6.023], [2.384, 2.802, 8.879], [2.391, 8.362, 10.591], [9.025, 3.673, 10.324], [4.669, 5.048, 11.962], [10.433, 10.126, 8.554], [4.428, 10.013, 10.324], [8.628, 1.13, 9.725], [9.037, 8.193, 10.531], [3.165, 1.634, 9.652], [8.058, 7.494, 9.416], [9.747, 3.645, 5.374], [7.304, 3.575, 8.467], [9.928, 2.061, 5.754], [4.192, 5.756, 13.391], [9.278, 7.009, 13.036], [4.35, 5.27, 8.783], [6.373, 3.944, 7.174], [3.102, 4.401, 11.59], [0.784, 9.171, 7.542], [3.167, 4.187, 8.664], [0.397, 2.69, 12.887], [0.537, 4.224, 12.23], [6.188, 0.344, 5.644], [8.029, 0.079, 7.49], [1.421, 7.861, 8.228], [1.624, 4.522, 10.995], [2.064, 2.247, 7.415], [4.922, 0.519, 7.997], [5.909, 2.218, 11.818], [10.311, 8.581, 6.405], [8.949, 4.845, 6.156], [3.718, 6.763, 8.863], [2.377, 0.283, 15.246], [4.678, 7.968, 11.777], [8.532, 4.49, 9.016], [4.576, 0.877, 9.526], [1.906, 10.106, 6.859], [2.13, 1.106, 6.282], [8.859, 2.169, 10.897], [5.07, 1.144, 6.497], [5.334, 5.141, 7.515], [3.599, 9.107, 11.347], [7.18, 8.553, 12.355], [5.66, 1.831, 10.263], [8.204, 5.905, 9.664], [7.746, 10.481, 5.884], [3.649, 1.097, 5.699], [9.071, 6.394, 5.651], [5.033, 5.148, 10.254], [5.548, 3.683, 12.32], [9.815, 1.931, 7.383], [0.899, 1.515, 5.284], [3.208, 9.782, 12.749], [9.45, 4.824, 7.713], [9.256, 0.728, 8.322], [8.181, 7.773, 7.811], [7.981, 8.925, 5.444], [1.882, 2.093, 13.019], [7.584, 2.18, 11.943], [8.751, 1.072, 5.167], [10.296, 5.354, 16.818], [6.544, 7.818, 9.905], [1.238, 3.315, 9.909], [7.065, 7.68, 18.972], [7.097, 9.126, 23.404], [3.888, 4.648, 19.433], [8.847, 6.542, 22.305], [5.345, 1.29, 22.302], [3.851, 0.071, 19.661], [5.345, 6.54, 22.306], [4.052, 3.506, 17.761], [7.102, 2.323, 19.518], [7.035, 2.642, 17.526], [7.42, 9.421, 19.858], [0.864, 10.164, 17.622], [1.844, 10.421, 23.773], [8.655, 0.976, 20.178], [0.1, 5.133, 21.826], [2.076, 3.873, 19.871], [0.096, 9.129, 23.405], [1.845, 6.54, 22.31], [0.092, 10.383, 21.821], [1.51, 6.764, 20.119], [0.036, 2.202, 18.678], [3.594, 10.378, 21.818], [0.096, 3.877, 23.407], [7.097, 2.403, 22.015], [1.843, 2.727, 23.83], [5.265, 6.311, 20.189], [4.961, 7.682, 18.596], [3.919, 0.704, 17.674], [8.436, 3.792, 19.856], [8.847, 7.978, 23.832], [7.09, 10.495, 18.22], [5.345, 10.419, 23.775], [7.157, 5.544, 19.693], [0.097, 7.659, 22.015], [9.536, 9.029, 19.481], [6.146, 3.836, 15.438], [8.844, 10.419, 23.779], [2.631, 9.596, 16.854], [8.847, 1.291, 22.304], [3.596, 9.126, 23.403], [10.424, 7.187, 19.154], [1.846, 7.98, 23.833], [3.812, 6.121, 18.073], [8.916, 4.696, 16.123], [7.098, 10.376, 21.819], [3.595, 7.653, 22.017], [5.409, 8.568, 16.736], [5.349, 9.191, 19.996], [3.687, 2.575, 15.162], [4.982, 2.207, 16.592], [0.095, 2.411, 22.012], [3.366, 1.121, 13.744], [6.839, 5.504, 17.721], [7.097, 7.653, 22.016], [8.843, 5.169, 23.776], [0.147, 3.783, 19.906], [8.936, 6.429, 20.246], [8.142, 9.413, 15.72], [5.346, 2.727, 23.829], [3.592, 5.126, 21.823], [0.119, 0.323, 19.407], [5.417, 1.302, 20.185], [7.093, 5.127, 21.821], [3.595, 2.404, 22.015], [5.344, 5.168, 23.779], [3.594, 3.875, 23.406], [8.847, 2.728, 23.832], [1.843, 1.292, 22.301], [1.933, 0.765, 20.159], [5.346, 7.978, 23.829], [7.096, 3.875, 23.404], [1.846, 5.17, 23.786], [5.289, 1.172, 12.863], [7.281, 4.225, 16.671], [3.245, 8.864, 18.688], [5.941, 0.577, 15.655], [4.457, 7.974, 14.258], [9.991, 2.623, 14.207], [8.246, 4.891, 13.078], [6.333, 6.08, 12.097], [6.716, 9.794, 16.61], [1.024, 2.234, 16.267], [1.039, 4.686, 16.091], [10.336, 8.378, 14.965], [2.533, 8.013, 15.728], [7.932, 0.601, 13.926], [10.268, 6.984, 17.014], [3.404, 5.099, 15.727], [5.813, 3.881, 19.779], [10.332, 5.077, 18.442]]}, "structure_after_r2SCAN": {"cell_angstrom": [10.5, 10.5, 29.0], "elements": "Si O Si Si Si O O O O Si O O Si O O O O O Si O O Si O O Si Si O Si O Si O O O O Si O O Si O Si O O O Si Si O Si Si Si O Si O O O Si O O O O O O O O Si O O O O O Si O O O Hf Hf Hf Hf Hf Hf O Hf O Hf O O O O O Hf Hf O O O O Hf O O O Hf O O O O O Hf O O O O Hf Hf Hf Hf O O O O O O O O Hf O Hf O O O Hf O O O O Hf O O O O Hf O Hf O O Hf O O Ge O O Sr O Sr O Ge Sr O Sr O Sr O Sr O O", "tags": "111101100011101111100011001001100010010001111001001111000110010000110111121221211111212122211222211112121211212212112211112112211122112222221222111111111111111111", "positions_angstrom": [[8.973, 8.241, 12.13], [9.722, 9.487, 12.768], [6.298, 7.516, 11.42], [2.24, 7.178, 9.457], [8.864, 7.868, 6.326], [10.202, 1.755, 11.723], [1.423, 5.945, 10.174], [5.533, 2.681, 6.663], [7.373, 4.471, 6.023], [2.384, 2.802, 8.879], [2.411, 8.312, 10.608], [9.083, 3.671, 10.297], [4.741, 5.004, 11.903], [10.433, 10.126, 8.554], [4.414, 9.997, 10.307], [8.642, 1.127, 9.726], [9.111, 8.136, 10.459], [3.201, 1.66, 9.66], [8.089, 7.469, 9.389], [9.747, 3.645, 5.374], [7.304, 3.575, 8.467], [9.928, 2.061, 5.754], [4.35, 5.694, 13.352], [9.375, 6.904, 12.937], [4.35, 5.27, 8.783], [6.373, 3.944, 7.174], [3.134, 4.457, 11.549], [0.784, 9.171, 7.542], [3.167, 4.187, 8.664], [0.531, 2.627, 12.844], [0.598, 4.181, 12.242], [6.188, 0.344, 5.644], [8.029, 0.079, 7.49], [1.421, 7.861, 8.228], [1.647, 4.526, 10.983], [2.064, 2.247, 7.415], [4.922, 0.519, 7.997], [5.998, 2.148, 11.778], [10.311, 8.581, 6.405], [8.949, 4.845, 6.156], [3.718, 6.763, 8.863], [2.567, 0.225, 15.184], [4.76, 7.913, 11.708], [8.537, 4.48, 9.01], [4.593, 0.866, 9.526], [1.906, 10.106, 6.859], [2.13, 1.106, 6.282], [8.931, 2.175, 10.875], [5.07, 1.144, 6.497], [5.334, 5.141, 7.515], [3.65, 9.035, 11.327], [7.291, 8.481, 12.32], [5.733, 1.781, 10.22], [8.174, 5.881, 9.651], [7.746, 10.481, 5.884], [3.649, 1.097, 5.699], [9.071, 6.394, 5.651], [5.086, 5.13, 10.217], [5.564, 3.605, 12.239], [9.815, 1.931, 7.383], [0.899, 1.515, 5.284], [3.277, 9.668, 12.748], [9.45, 4.824, 7.713], [9.256, 0.728, 8.322], [8.181, 7.773, 7.811], [7.981, 8.925, 5.444], [2.035, 2.067, 12.918], [7.668, 2.182, 11.929], [8.751, 1.072, 5.167], [10.781, 5.167, 16.556], [6.586, 7.836, 9.863], [1.247, 3.309, 9.912], [7.638, 7.391, 18.772], [7.668, 8.839, 23.178], [4.455, 4.393, 19.222], [9.418, 6.254, 22.079], [5.916, 1.003, 22.076], [4.412, -0.216, 19.453], [5.916, 6.252, 22.08], [4.652, 3.276, 17.554], [7.646, 2.048, 19.267], [7.538, 2.381, 17.259], [7.958, 9.136, 19.657], [1.247, 9.818, 17.536], [2.415, 10.134, 23.547], [9.19, 0.718, 19.976], [0.671, 4.846, 21.6], [2.634, 3.627, 19.634], [0.667, 8.841, 23.178], [2.416, 6.253, 22.083], [0.664, 10.095, 21.594], [2.032, 6.503, 19.873], [0.58, 1.945, 18.568], [4.165, 10.09, 21.592], [0.667, 3.589, 23.18], [7.668, 2.116, 21.788], [2.414, 2.439, 23.604], [5.821, 6.034, 19.96], [5.514, 7.409, 18.36], [4.402, 0.467, 17.449], [8.982, 3.527, 19.553], [9.418, 7.69, 23.606], [7.623, 10.256, 18.041], [5.916, 10.131, 23.549], [7.719, 5.266, 19.454], [0.668, 7.372, 21.788], [10.037, 8.752, 19.377], [6.762, 3.591, 15.081], [9.415, 10.132, 23.553], [3.007, 9.449, 16.718], [9.418, 1.004, 22.078], [4.167, 8.839, 23.177], [10.962, 6.964, 18.903], [2.417, 7.693, 23.607], [4.329, 5.87, 17.87], [9.383, 4.518, 15.933], [7.669, 10.089, 21.593], [4.166, 7.365, 21.791], [6.075, 8.256, 16.531], [5.888, 8.887, 19.78], [4.125, 2.376, 14.995], [5.435, 1.928, 16.368], [0.666, 2.123, 21.786], [3.492, 1.028, 13.623], [7.274, 5.221, 17.498], [7.668, 7.366, 21.789], [9.414, 4.881, 23.55], [0.699, 3.61, 19.69], [9.534, 6.11, 20.009], [8.749, 9.333, 15.558], [5.917, 2.439, 23.603], [4.163, 4.838, 21.597], [0.634, 0.064, 19.302], [5.98, 1.002, 19.961], [7.664, 4.84, 21.595], [4.166, 2.116, 21.789], [5.915, 4.88, 23.552], [4.166, 3.588, 23.18], [9.418, 2.44, 23.606], [2.414, 1.005, 22.075], [2.5, 0.481, 19.948], [5.917, 7.69, 23.603], [7.667, 3.587, 23.178], [2.417, 4.882, 23.559], [5.393, 1.046, 12.761], [7.763, 3.97, 16.431], [3.803, 8.62, 18.429], [6.416, 0.296, 15.478], [4.91, 7.892, 14.174], [10.188, 2.408, 14.185], [8.26, 4.802, 13.072], [6.423, 6.039, 12.036], [7.286, 9.565, 16.425], [1.204, 2.051, 16.159], [1.482, 4.467, 15.787], [10.771, 8.232, 14.684], [3.0, 7.919, 15.563], [8.368, 0.608, 13.845], [10.757, 6.788, 16.749], [3.825, 4.876, 15.585], [6.375, 3.593, 19.58], [10.91, 4.839, 18.163]]}, "run_times": ["melt and quench of 2 cells with the learned potential PET-MAD, 64 runs (162 atoms): 2,434 to 6,188 s each on 4 vCPUs (AMD EPYC, Intel Xeon).", "r²SCAN relaxation, 128 runs (162 atoms): 106 to 1,242 s each on 16 vCPUs (AMD EPYC, Intel Xeon).", "HSE06 single point, 4 runs (162 atoms): 413 to 866 s each on 16 vCPUs (AMD EPYC, Intel Xeon)."]}